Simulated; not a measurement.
{"conductor": "Cu (fcc)", "boundary": "Σ13 (431)[-111] symmetric tilt boundary", "disorientation_deg": 27.8, "guest": "Zn", "series": ["The resistance that guests add to the Σ13 (431)[-111] symmetric tilt boundary of Cu (fcc)", "The resistance that Zn adds to conductors' grain boundaries"], "method": "Landauer transmission at zero bias between two semi-infinite perfect crystals, from plane-wave PAW DFT in our DFT code, in r²SCAN, PBEsol and LAK (the meta-GGA of Lebeda, Aschebrock and Kümmel), all on one structure. The junction's potential comes from a slab of 138 atoms, with about 15 Å or more of each crystal, k-points that span 38 Å or more, a Gaussian smearing of 0.1 eV and no search for lower electronic states. Each crystal's potential comes from a bulk run of its own. The plane waves fade out smoothly around 450 eV in r²SCAN, 360 eV in PBEsol and 570 eV in LAK. The conductance per area, G, is averaged over the electrons' energies at 300 K, with the atoms at rest, and is summed over 810 inequivalent k-points in r²SCAN, which the program refined. With G₁ and G₂ the perfect crystals' ballistic conductances, the specific resistance is 1/G − (1/G₁ + 1/G₂)/2, a formula that takes the arriving electrons' directions to be randomised. 1 fΩ m² is 10⁻¹⁵ Ω m². Those sizes and methods are of the cell with 3.07 guests per nm². The clean boundary has the same cutoffs, in its own repeat.", "structure_found_by": "The clean boundary is flat, ordered and at 0 K. 692 trials on interatomic potentials, ranked by the learned potential PET-MAD, proposed its forms. r²SCAN relaxed the best in a periodic bicrystal, whose boundaries are about 12 Å apart, and this is the lowest that ended soundly, or the simplest that ties with it. It was then set between two perfect crystals at r²SCAN's lattice, which were held at the offset of that bicrystal's grains, and r²SCAN relaxed the 19 Å between them again, in a slab with about 7 Å or more of each. At 1.02 guests per nm², a learned potential proposed the guest's sites, r²SCAN relaxed 9 of them, and the lowest sound one was taken. Each denser cell starts from that site in a smaller repeat, with no new search, so it needn't be the lowest form at its coverage, and whether it would form wasn't calculated. Every cell was relaxed as a bicrystal with guests at one of its two boundaries, whose grains could part and slide, and then between perfect crystals as the clean one was. The guests are an ordered array, and not a random one. The dilute guest had no moment over 0.1 μB, so no cell has spin.", "tests": "On 15 ordered grain boundaries in 11 conductors, 25 Å of each crystal in the slab changed the resistance by at most 0.5%. Relaxing a region about 10 Å thicker around each of those boundaries changed its resistance by at most 2%. As a second code, SIESTA with TBtrans repeated 200 of our smaller ordered boundaries in PBEsol, on the same structures and by the same formula. Of those, 95 had a guest, and 183 were drawn at random. It gave no result on 2 more. Our DFT code's whole resistance differed from SIESTA's by a median 1.3%, and by at most 20%. In seven null tests, in which the guest was the host's own atom in a shaken supercell, the resistance came within 1.5% of the clean boundary's, and our margin for a real change is twice that. Without the refined run, what the guests add in the main method moved by a median 0.2% of the clean boundary's resistance, and by at most 3%, in 51 cells of 19 cases. A null test at copper's coherent twin was then 3.6% off, so without that run the margin is 7% at a boundary that reflects under a tenth.", "lab_check": "We found no usable measurement of what a known amount of an impurity adds to a boundary's resistance. On elemental metals' clean boundaries this method missed its lab check, as in earlier studies, since real polycrystals resisted up to several times as much.", "the_dilute_site": {"about": "In r²SCAN, PBEsol and RPBE, on r²SCAN's structures, scaled to each method's lattice, at a fixed length and at 0 K. A negative energy favours the boundary over the guest's lowest site in the bulk. In 20 tests, twice the area moved such an energy by about 0.04 eV on average (3 to 6% of the mean size), and by 0.2 eV at most. The lab check above isn't of these energies.", "sort": "in place of Cu", "distance_from_the_boundary's_plane_A": 0.02, "segregation_energy_eV": {"r²SCAN": -0.19, "PBEsol": -0.2, "RPBE": -0.18}}, "by_coverage": [{"guests_per_nm2": 1.02, "guests'_spacing_along_their_rows_and_between_those_A": [9.8, 10.0], "doubts": ["Some of these results are doubtful; see the notes after them."], "results": {"r²SCAN": {"specific_resistance_fOhm_m2": 0.133, "conductance_per_fOhm_m2": 1.002, "perfect_crystal's_ballistic_conductance_per_fOhm_m2": 1.16, "percent_of_channels_reflected": 13.4, "program's_estimate_of_the_k_sum's_error_in_the_conductance_percent": 0.5}, "PBEsol": {"specific_resistance_fOhm_m2": 0.132, "conductance_per_fOhm_m2": 1.004, "perfect_crystal's_ballistic_conductance_per_fOhm_m2": 1.16, "percent_of_channels_reflected": 13.3, "program's_estimate_of_the_k_sum's_error_in_the_conductance_percent": 0.5}, "LAK": {"specific_resistance_fOhm_m2": 0.138, "conductance_per_fOhm_m2": 0.9954, "perfect_crystal's_ballistic_conductance_per_fOhm_m2": 1.15, "percent_of_channels_reflected": 13.7, "program's_estimate_of_the_k_sum's_error_in_the_conductance_percent": 0.5}}, "clean_boundary's_specific_resistance_fOhm_m2": {"r²SCAN": 0.141, "PBEsol": 0.141, "LAK": 0.146}, "added_resistance_fOhm_m2": {"r²SCAN": -0.008, "PBEsol": -0.009, "LAK": -0.008}, "added_as_percent_of_the_clean": {"r²SCAN": -6, "PBEsol": -6, "LAK": -6}, "agreement": "All 3 methods with a value have it lower the resistance, by 6%.", "in_r²SCAN": {"guest's_neighbours_within_1.25_times_its_shortest_bonds_A": {"Cu": [2.51, 2.54, 2.58, 2.58, 2.61, 2.61, 2.66, 2.66, 2.67, 3.12, 3.12, 3.13, 3.13]}, "widening_over_the_clean_boundary_A": 0.03, "grains'_slide_from_the_start_A": 0.0, "largest_change_in_a_distance_under_3.5_A_from_the_start_A": 0.03, "guest's_Bader_charge_e": 0.31}, "notes_on_the_results": {"doubts": ["In r²SCAN and PBEsol and LAK this cell or the clean one lacks the second, refined self-consistent run, so their difference is less sure."]}}, {"guests_per_nm2": 3.07, "guests'_spacing_along_their_rows_and_between_those_A": [5.7, 5.8], "doubts": ["Some of these results are doubtful; see the notes after them."], "results": {"r²SCAN": {"specific_resistance_fOhm_m2": 0.129, "conductance_per_fOhm_m2": 1.006, "perfect_crystal's_ballistic_conductance_per_fOhm_m2": 1.16, "percent_of_channels_reflected": 13.0, "program's_estimate_of_the_k_sum's_error_in_the_conductance_percent": 0.6}, "PBEsol": {"specific_resistance_fOhm_m2": 0.128, "conductance_per_fOhm_m2": 1.009, "perfect_crystal's_ballistic_conductance_per_fOhm_m2": 1.16, "percent_of_channels_reflected": 12.9, "program's_estimate_of_the_k_sum's_error_in_the_conductance_percent": 0.6}, "LAK": {"specific_resistance_fOhm_m2": 0.136, "conductance_per_fOhm_m2": 0.9983, "perfect_crystal's_ballistic_conductance_per_fOhm_m2": 1.15, "percent_of_channels_reflected": 13.5, "program's_estimate_of_the_k_sum's_error_in_the_conductance_percent": 0.6}}, "clean_boundary's_specific_resistance_fOhm_m2": {"r²SCAN": 0.141, "PBEsol": 0.141, "LAK": 0.146}, "added_resistance_fOhm_m2": {"r²SCAN": -0.012, "PBEsol": -0.013, "LAK": -0.011}, "added_as_percent_of_the_clean": {"r²SCAN": -9, "PBEsol": -9, "LAK": -7}, "agreement": "All 3 methods with a value have it lower the resistance, by 7% to 9%.", "in_r²SCAN": {"guest's_neighbours_within_1.25_times_its_shortest_bonds_A": {"Cu": [2.52, 2.54, 2.57, 2.57, 2.62, 2.62, 2.66, 2.66, 2.67, 3.13, 3.13, 3.15, 3.16]}, "widening_over_the_clean_boundary_A": 0.06, "grains'_slide_from_the_start_A": 0.01, "largest_change_in_a_distance_under_3.5_A_from_the_start_A": 0.05, "guest's_Bader_charge_e": 0.31}, "notes_on_the_results": {"doubts": ["In r²SCAN and PBEsol and LAK this cell or the clean one lacks the second, refined self-consistent run, so their difference is less sure."]}}], "the_boundary": {"about": "In r²SCAN, for the clean boundary in the periodic bicrystal. A bond joins atoms within 3.05 Å. An atom is disturbed if its neighbours lie, as a root mean square, over a tenth of the shortest bond from their places in either grain.", "lattice_constants_A": [3.576, 3.576, 3.576], "energy_J_m2": 0.94, "excess_volume_A3_per_A2": 0.28, "repeat's_area_A2": 32.6, "the_boundary's_plane_is": "a mirror", "disturbed_atoms_per_nm2": 36.8, "net_bonds_missing_per_nm2": 24.5, "shortest_distances_A": {"bicrystal": {"Cu–Cu": 2.29}, "bulk": {"Cu–Cu": 2.53}}}, "structure_at_3.07_guests_per_nm2": {"guest's_place_among_the_atoms_between_counted_from_0": 24, "repeat_in_the_plane_A": [[6.1932, 0.0, 0.0], [2.0644, 5.2632, 0.0]], "lower_crystal": {"fills_the_heights_below_A": 2.95, "vectors_A": [[2.0644, 5.2632, 0.0], [-6.1932, 0.0, 0.0], [-2.0644, 1.417, 0.3506]], "atoms_A": [["Cu", 6.192, 4.553, 5.931]]}, "atoms_between_A": [["Cu", 2.063, 3.743, 3.129], ["Cu", 6.191, 5.158, 3.475], ["Cu", 2.06, 1.315, 3.824], ["Cu", 6.192, 2.732, 4.183], ["Cu", 4.123, 4.151, 4.529], ["Cu", 6.187, 0.302, 4.886], ["Cu", 4.126, 1.722, 5.216], ["Cu", 2.058, 3.135, 5.592], ["Cu", 6.183, 4.55, 5.934], ["Cu", 2.057, 0.712, 6.276], ["Cu", 6.195, 2.123, 6.646], ["Cu", 4.114, 3.541, 6.982], ["Cu", 2.044, 4.954, 7.351], ["Cu", 4.134, 1.126, 7.646], ["Cu", 2.06, 2.526, 8.073], ["Cu", 6.168, 3.923, 8.398], ["Cu", 2.038, 0.107, 8.702], ["Cu", 6.221, 1.505, 9.145], ["Cu", 4.114, 2.926, 9.457], ["Cu", 2.004, 4.348, 9.813], ["Cu", 4.116, 0.55, 10.003], ["Cu", 2.112, 1.922, 10.621], ["Cu", 6.152, 3.258, 10.892], ["Cu", 4.08, 4.762, 11.06], ["Zn", 6.422, 1.081, 12.238], ["Cu", 4.135, 2.455, 12.237], ["Cu", 2.031, 3.817, 12.238], ["Cu", 4.133, 0.024, 12.238], ["Cu", 4.079, 4.76, 13.416], ["Cu", 6.152, 3.257, 13.583], ["Cu", 2.112, 1.921, 13.854], ["Cu", 4.116, 0.548, 14.474], ["Cu", 2.003, 4.346, 14.663], ["Cu", 4.114, 2.923, 15.019], ["Cu", 6.22, 1.503, 15.33], ["Cu", 2.038, 0.105, 15.773], ["Cu", 6.168, 3.921, 16.078], ["Cu", 2.06, 2.523, 16.403], ["Cu", 4.133, 1.123, 16.83], ["Cu", 2.043, 4.952, 17.124], ["Cu", 4.113, 3.538, 17.493], ["Cu", 6.194, 2.121, 17.829], ["Cu", 2.056, 0.709, 18.2], ["Cu", 6.182, 4.547, 18.542], ["Cu", 2.057, 3.132, 18.884], ["Cu", 4.125, 1.719, 19.259], ["Cu", 6.185, 0.299, 19.589], ["Cu", 4.121, 4.148, 19.947], ["Cu", 6.19, 2.728, 20.292], ["Cu", 2.058, 1.312, 20.651], ["Cu", 6.189, 5.154, 21.0], ["Cu", 2.061, 3.739, 21.346]], "upper_crystal": {"fills_the_heights_above_A": 21.525, "vectors_A": [[-2.0644, -5.2632, 0.0], [6.1932, 0.0, 0.0], [2.0644, -1.417, 0.3506]], "atoms_A": [["Cu", 6.19, 4.549, 18.545]]}}, "run_times": ["r²SCAN relaxation between two leads, in our DFT code (92 atoms): 11 s on one H200.", "r²SCAN relaxation of a bicrystal and its third vector, in our DFT code (204 atoms): 392 s on 32 vCPUs (Intel Xeon).", "r²SCAN relaxation of a bicrystal and its third vector, in our DFT code (204 atoms): 11 s on one H100.", "r²SCAN relaxation between two leads, in our DFT code, 2 runs (92 to 276 atoms): 170 to 468 s each on 32 vCPUs (AMD EPYC, AMD EPYC 9755).", "r²SCAN transmission in our DFT code, 2 runs (138 to 414 atoms): 123 to 777 s each on one H100.", "PBEsol transmission in our DFT code, 2 runs (138 to 414 atoms): 128 to 765 s each on one H100.", "LAK transmission in our DFT code, 2 runs (138 to 414 atoms): 150 to 906 s each on one H100.", "r²SCAN transmission in our DFT code (138 atoms): 2,221 s on 32 vCPUs (Intel Xeon).", "PBEsol transmission in our DFT code (138 atoms): 1,361 s on 32 vCPUs (AMD EPYC).", "LAK transmission in our DFT code (138 atoms): 2,374 s on 32 vCPUs (AMD EPYC).", "r²SCAN relaxation of a bicrystal and its third vector, in our DFT code, 2 runs (68 atoms): 67 to 138 s each on 16 vCPUs (AMD EPYC, Intel Xeon)."]}